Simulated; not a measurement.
{"formula": "C4H3KN2O4", "space_group": "C2/c", "property": "surface energy and band edges", "of": {"face": "(1 0 0)", "terminations": ["OH, with O at 0.19 Å beneath it as cut", "4 N, with OH at 0.73 Å beneath it as cut"]}, "method": {"name": "r²SCAN+rVV10 on a slab, with HSE06 for the band edges that are marked so", "program": "dft", "known_error": "In our tests on ten faces, ionisation energies were on average 0.4 eV off in HSE06 and 0.8 in r²SCAN, and up to 1.1 and 1.7 too low (MgO), and seven faces' affinities 0.3 and 0.4 eV off on average, and up to 0.9 and 1.2; the surface energy is untested."}, "notes": ["The band edges are the crystal's own, and leave out the face's states in the gap, which either side may hold.", "The cut breaks 5.4 K–O (2.75 to 2.83 Å), 2.7 O–N (1.26 to 1.39 Å), 1.3 C–N (1.39 Å) and 1.3 K–N (3.08 Å) bonds per nm², for the two new faces together.", "The slab's two sides differ, so its energy and stress are their means, and any pair of numbers is in the order of the terminations.", "The slab is bare and stoichiometric. A learned potential (PET-OMat) chose its cut and starting positions, from which r²SCAN+rVV10 relaxed it, with its middle held. A reconstruction may have been missed.", "The remaining notes are on the crystal's structure and ground state.", "The gap in r²SCAN+rVV10 is typically 20 to 30% too narrow, by our tests."], "caution": "Some of these results are doubtful; see the notes after them.", "values": {"mean_surface_energy_J_per_m2": 0.098, "ionisation_energy_eV": [6.27, 6.56], "electron_affinity_eV": [3.05, 3.34], "ionisation_energy_hse06_eV": [6.73, 6.98], "electron_affinity_hse06_eV": [2.65, 2.9], "filled_surface_states_above_valence_top_eV": 1.2, "empty_surface_states_below_conduction_bottom_eV": 0.57, "mean_tensile_surface_stress_averaged_over_directions_N_per_m": 0.1, "outer_atoms_move_out_from_slab_middle_A": [{"O": -0.41, "H": 0.01}, {"N": {"least": -0.1, "greatest": 1.24}}]}, "structure": {"cell": {"a": 8.48, "b": 13.359, "c": 11.119, "beta": 99.58}, "sites": [["K", "8f", 0.1378, 0.0931, 0.4389], ["C", "8f", 0.1326, 0.2795, 0.8717], ["C", "8f", 0.1698, 0.1747, 0.8637], ["C", "8f", 0.1891, 0.3494, 0.1964], ["C", "8f", 0.2175, 0.3648, 0.8424], ["O", "8f", 0.0912, 0.1084, 0.904], ["O", "8f", 0.1101, 0.2686, 0.5484], ["O", "8f", 0.1299, 0.4469, 0.872], ["O", "8f", 0.1593, 0.1211, 0.1985], ["N", "8f", 0.0008, 0.3174, 0.9154], ["N", "8f", -0.0062, 0.4146, 0.9156], ["H", "8f", 0.0843, 0.3057, 0.1567], ["H", "8f", 0.163, 0.4291, 0.1887], ["H", "8f", 0.2162, 0.3275, 0.2924]], "relaxed_in": "r²SCAN+rVV10", "starting_structure": "a measured one from the Crystallography Open Database", "slab": {"atoms": 280, "thickness_A": 20.9, "surface_cell": {"a": 11.12, "b": 13.36, "gamma": 90.0}}}, "ground_state": {"method": "r²SCAN+rVV10", "program": "dft", "energy_above_hull_meV_per_atom": 446, "magnetic_order": "none"}, "notes_on_the_results": {"notes": ["Relaxing forms new O–H bonds of 1.00 Å.", "It moves H atoms by up to 4.9 Å, so the values are of a face that has rearranged, and may no longer end as it was cut.", "Those states suggest that broken C–N and O–N bonds are left dangling, and a face that rebonds can have a far lower energy and other band edges."]}, "run_times": {"this_property": ["The learned potential PET-OMat, first guess at the structure, which DFT may not use (56 atoms): 38 s on 4 vCPUs (AMD EPYC).", "The learned potential PET-OMat, screening and relaxations of candidate slabs, 4 runs: from 6.0 min (at most 128 atoms, 1 face) to 15 min (at most 200 atoms, 6 faces) on 16 vCPUs, summing to 44 min.", "r²SCAN+rVV10 single point, 20 runs: from 14 s (56 atoms, 3×3×3 k-mesh) to 58 min (280 atoms, 4 k-points, cell with vacuum) on 16 vCPUs, summing to 2.2 h.", "r²SCAN+rVV10 single point (280 atoms, 25 k-points, cell with vacuum): 68 min on 32 vCPUs (AMD EPYC).", "r²SCAN+rVV10 relaxation in a fixed cell, unconverged (168 atoms, 4 k-points, cell with vacuum, 50 steps): 2.1 h on 16 vCPUs (AMD EPYC).", "r²SCAN+rVV10 relaxation in a fixed cell, 10 runs (cell with vacuum): from 5.0 min (56 atoms, 9 k-points, 18 steps) to 1.8 h (280 atoms, 4 k-points, 9 steps) on 16 vCPUs, summing to 3.7 h.", "r²SCAN+rVV10 single point with band energies (280 atoms, 4 k-points, bands at 12 k-points, cell with vacuum): 30 min on 32 vCPUs (AMD EPYC).", "r²SCAN+rVV10 single point with band energies, 6 runs: from 15 s (56 atoms, 12 k-points, bands at 1 k-point) to 8.5 min (168 atoms, 6 k-points, bands at 17 k-points, cell with vacuum) on 16 vCPUs, summing to 21 min.", "HSE06 single point with band energies (56 atoms, 12 k-points, bands at 2 k-points): 5.5 min on 16 vCPUs (AMD EPYC).", "HSE06 single point (168 atoms, 2 k-points, cell with vacuum): 17 min on 32 vCPUs (AMD EPYC).", "HSE06 single point, 4 runs (4 k-points, cell with vacuum): from 4.3 min (56 atoms) to 40 min (112 atoms) on 16 vCPUs (AMD EPYC), summing to 84 min.", "Together these used 232 vCPU-hours.", "These runs were for 5 cuts of its faces together."]}}